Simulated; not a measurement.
{"formula": "BiCuNiS3", "space_group": "P2_12_12_1", "property": "band gap", "method": {"name": "HSE06, without phonons or spin–orbit coupling, but for the values that name the coupling", "program": "dft", "known_error": "In our tests on eight compounds of Cr, Fe, Co or Ni without moments, HSE06's gap was always wider than the measured one, by 0.5 to 2.3 eV, about as much as it lay above plain r²SCAN's."}, "notes": ["HSE06's band edges were sought on its k-mesh, at points where the ground state's bands lie at or near their edges, and where its own levels pointed to a narrower gap. So a place that symmetry doesn't fix is usually taken from those bands, and is only rough.", "The change that spin–orbit coupling makes to the gap is from HSE06 made self-consistent with it.", "Coordinates of k are in the reciprocal axes of the conventional cell."], "caution": "The crystal's structure or ground state is in some doubt; see the notes after the results.", "values": {"band_gap_eV": 1.36, "gap_type": "indirect", "valence_top_at": "Γ", "conduction_bottom_at": "near k = (0.33, 0, 0)", "least_direct_gap_eV": 1.41, "least_direct_gap_at": "near k = (0.37, 0, 0)", "band_gap_with_spin_orbit_eV": 1.22, "gap_type_with_spin_orbit": "direct, or nearly so", "least_direct_gap_with_spin_orbit_eV": 1.22}, "structure": {"cell": {"a": 4.906, "b": 7.554, "c": 12.365}, "sites": [["Bi", "4a", 0.0765, 0.1217, 0.1333], ["Cu", "4a", 0.0185, 0.1205, 0.4371], ["Ni", "4a", 0.0046, 0.6302, 0.7494], ["S", "4a", 0.2147, 0.3791, 0.7035], ["S", "4a", 0.222, 0.6348, 0.9069], ["S", "4a", 0.2236, 0.1242, 0.9067]], "relaxed_in": "r²SCAN", "starting_structure": "a calculated one from the Open Quantum Materials Database"}, "ground_state": {"method": "r²SCAN", "program": "dft", "energy_above_hull_meV_per_atom": 0, "band_gap_eV": 0.45, "band_gap_with_spin_orbit_eV": 0.4, "magnetic_order": "none"}, "notes_on_the_results": {"notes": ["The coupling changes the ground state's gap by at most a third, and on average narrows its direct gaps by under a third of the least one, so the bands are taken not to be inverted by it.", "The remaining notes are on the crystal's structure and ground state.", "The ground state's band edges weren't searched for again with spin–orbit coupling, so its gap with that may be too wide."]}, "run_times": {"this_property": ["HSE06 single point with band energies, 2 runs (24 atoms, bands at 14 k-points): 60 s (30 k-points) and 85 s (54 k-points) on 32 vCPUs (AMD EPYC).", "HSE06 single point with band energies (24 atoms, 18 k-points, bands at 14 k-points): 79 s on 16 vCPUs (AMD EPYC).", "HSE06+SOC single point with band energies (24 atoms, 30 k-points, bands at 2 k-points): 5.6 min on 32 vCPUs (AMD EPYC).", "Together these used 4.6 vCPU-hours."]}}